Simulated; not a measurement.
{"formula": "Nb3Pb", "space_group": "Pm-3n", "property": "relaxed structure and ground state", "method": {"name": "r²SCAN0", "program": "dft", "in_general": "The crystal is relaxed with density functional theory in a plane-wave PAW code, using r²SCAN0, a hybrid of r²SCAN with a quarter of exact exchange, with spin. DFT starts from a learned potential's guess (PET-MAD or PET-OMat) where that lies near the starting structure, and from the starting structure too where the guess goes far. A few collinear magnetic orders are tried wherever a moment survives, and the relaxation keeps the starting symmetry unless such an order lowers it. All this is at 0 K, for perfectly ordered crystals, without zero-point energy, spin–orbit coupling, a Hubbard U or long-range dispersion forces. Here r²SCAN relaxes each crystal first and searches its magnetic orders. r²SCAN0 then relaxes it again on a coarser k-mesh, and its energy is corrected to the usual mesh by the change that r²SCAN shows between the two. In HSE06, where we tested it, that leaves an error of about 2 meV per atom in an insulator, and up to 20 in a metal. Where both functionals give a crystal no moments and a gap of over 0.15 eV, and r²SCAN shows that the coarser mesh displaces its structure, that is corrected in the same way."}, "notes": ["r²SCAN0 began from r²SCAN's result, and ran on a coarser k-mesh. Its energy is corrected to the usual mesh by the change that r²SCAN shows between the two, which in a metal leaves it uncertain by 5 to 20 meV per atom."], "values": {"volume_Å3_per_atom": 18.85, "density_g_per_cm3": 10.7, "formation_energy_eV_per_atom": -0.103, "band_gap_eV": 0.0, "magnetic_order": "ferromagnetic", "net_spin_moment_μB_per_formula_unit": 0.71, "largest_atomic_spin_moment_μB": 0.13}, "structure": {"cell": {"a": 5.322}, "sites": [["Nb", "6c", 0.25, 0, 0.5], ["Pb", "2a", 0, 0, 0]], "relaxed_in": "r²SCAN0", "starting_structure": "a measured one from the Crystallography Open Database", "before_relaxation": {"space_group": "Pm-3n", "cell": {"a": 5.27}, "sites": [["Nb", "6c", 0.25, 0, 0.5], ["Pb", "2a", 0, 0, 0]]}}, "measured": ["Measured at an unlisted temperature: a = 5.270 Å (Monatshefte für Chemie 94, 473, 1963; COD 1523834). The relaxed volume is 3.0% larger."], "notes_on_the_results": {"notes": ["Relaxed Nb₃Pb: space group Pm-3n, 8 atoms in the primitive cell, 18.85 Å³ per atom, 10.70 g/cm³", "Neighbours: Nb has 10 Nb (2 at 2.66 and 8 at 3.26 Å) and 4 Pb at 2.98 Å. Pb has 12 Nb at 2.98 Å [icosahedron].", "Formation energy: −0.103 eV per atom, from bcc Nb (space group Im-3m) and fcc Pb (space group Fm-3m).", "Magnetism: ferromagnetic, with a net moment of 0.71 μB per formula unit (μ₀M = 0.110 T). The moments within atomic spheres, whose radii are about 0.4 of each atom's shortest bond and so grow with it, are Nb 0.13 μB. This order is the lowest that a search in r²SCAN found from seven collinear starts.", "r²SCAN had relaxed the crystal to 19.16 Å³ per atom.", "Band gap (r²SCAN0): none, so it is a metal."]}, "run_times": {"this_calculation": ["r²SCAN single point, 11 runs: from 6 s (8 atoms, 256 k-points, light settings) to 47 s (8 atoms, 686 k-points, spin-polarised) on 4 vCPUs, summing to 4.0 min.", "r²SCAN single point (16 atoms, 128 k-points, spin-polarised, light settings): 11 s on 16 vCPUs (Intel Xeon).", "r²SCAN relaxation, 2 runs (8 atoms, 256 k-points, spin-polarised, 4 steps): 14 to 35 s each on 4 vCPUs.", "r²SCAN0 relaxation (8 atoms, 5×5×5 k-mesh, spin-polarised, 5 steps): 3.2 min on 16 vCPUs (AMD EPYC).", "Together these used 73 vCPU-minutes."]}}